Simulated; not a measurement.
{"formula": "HfCuB", "space_group": "Cmcm", "property": "electric field gradients and quadrupole couplings", "method": {"name": "r²SCAN", "program": "dft", "known_error": "In our tests on 74 crystals, 83 quadrupole couplings of various elements lay typically 10% from the measured ones, and within 25% four times in five, though small ones can be far off."}, "notes": ["The gradients are for atoms at rest. Vzz is the tensor's principal value of largest size. A coupling is the size of eQVzz/h, for the isotope's tabulated quadrupole moment Q (Stone, IAEA, INDC(NDS)-0833, 2021).", "Spin–orbit coupling is left out, which can move the gradients at and beside Hf. In our tests it moved some heavy elements' by next to nothing, and Bi's in Bi₂Se₃ by over half."], "caution": "Some of these results are doubtful; see the notes after them.", "values": {"sites": {"Hf": {"Vzz_1e21_V_per_m2": -6.96, "asymmetry": 0.41, "isotope": "177Hf", "quadrupole_coupling_size_MHz": 567, "highest_NQR_line_MHz": 119}, "Cu": {"Vzz_1e21_V_per_m2": -1.38, "asymmetry": 0.86, "Vzz_axis": "along a", "isotope": "63Cu", "quadrupole_coupling_size_MHz": 7.36, "highest_NQR_line_MHz": 4.11}, "B": {"Vzz_1e21_V_per_m2": 0.34, "asymmetry": 0.4, "isotope": "11B", "quadrupole_coupling_size_MHz": 0.332, "highest_NQR_line_MHz": 0.17}}}, "structure": {"cell": {"a": 3.441, "b": 13.787, "c": 3.13}, "sites": [["Hf", "4c", 0, 0.0962, 0.25], ["Cu", "4c", 0, 0.2927, 0.25], ["B", "4c", 0, 0.4676, 0.25]], "relaxed_in": "r²SCAN", "starting_structure": "a calculated one from the Alexandria database"}, "ground_state": {"method": "r²SCAN", "program": "dft", "energy_above_hull_meV_per_atom": 22, "magnetic_order": "none"}, "notes_on_the_results": {"notes": ["By Löwdin's projections, Cu's d orbitals hold 9.67 electrons, and dxy + dx²−y² − (dxz + dyz)/2 − dz² is −0.03, with z along the axis of Vzz. These counts move charge from anions to cations, so they compare only between sites with like neighbours, and to about 0.03 electron. A positive imbalance makes Vzz more positive, but uneven p orbitals, which aren't counted, often outweigh it.", "At Hf and B, a coarser mesh of k-points may change the gradient by up to a quarter, or by 0.04 × 10²¹ V/m² where it is small.", "Where the asymmetry is near 1, Vzz's sign and axis say little."]}, "run_times": {"this_property": ["r²SCAN single point with electric field gradients (6 atoms, 4,992 k-points): 20 s on 16 vCPUs (AMD EPYC).", "r²SCAN single point with electric field gradients (6 atoms, 2,500 k-points): 46 s on 4 vCPUs (AMD EPYC).", "r²SCAN single point (6 atoms, 1,152 k-points): 32 s on 4 vCPUs (AMD EPYC).", "Together these used 11 vCPU-minutes."]}}